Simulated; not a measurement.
{"formula": "Pr3TiSb5", "space_group": "P6_3/mcm", "property": "electric field gradients and quadrupole couplings", "method": {"name": "r²SCAN+rVV10", "program": "our DFT code", "known_error": "In our tests on 74 crystals, 83 quadrupole couplings of various elements lay typically 10% from the measured ones, and within 25% four times in five, though small ones can be far off."}, "notes": ["The gradients are for atoms at rest. Vzz is the tensor's principal value of largest size. A coupling is the size of eQVzz/h, for the isotope's tabulated quadrupole moment Q (Stone, IAEA, INDC(NDS)-0833, 2021). A site's number counts its element's sites in the structure's order.", "Spin–orbit coupling is left out, which can move the gradients at and beside Sb. In our tests it moved some heavy elements' by next to nothing, and Bi's in Bi₂Se₃ by over half.", "In our tests on five metals of lanthanides with 4f in the core, each relaxed in both codes, our DFT code's and VASP's gradients at atoms other than the lanthanide and Pt differed by up to a quarter, and small ones and their asymmetries by more.", "Any hyperfine field from the 4f moments of Pr is left out.", "The remaining notes are on the crystal's structure and ground state.", "Pr is calculated as trivalent, with its 4f electrons held in the core, so their moment and levels are left out. Its PAW file is pslibrary's, regenerated with an added f projector that was set by agreement with VASP.", "The ground state's values with spin–orbit coupling are our DFT code's without it, plus the changes that VASP finds in r²SCAN, since our DFT code can't add it with our PAW files that hold 4f electrons in the core."], "caution": "Some of these results are doubtful; see the notes after them.", "values": {"sites": {"Pr": {"Vzz_1e21_V_per_m2": null}, "Ti": {"Vzz_1e21_V_per_m2": -4.18, "asymmetry": 0.0, "isotope": "49Ti", "quadrupole_coupling_size_MHz": 24.9, "highest_NQR_line_MHz": 5.35}, "Sb1": {"Vzz_1e21_V_per_m2": 32.7, "asymmetry": 0.0, "Vzz_axis": "along c (towards a neighbouring Sb)", "isotope": "121Sb", "quadrupole_coupling_size_MHz": 429, "highest_NQR_line_MHz": 129}, "Sb2": {"Vzz_1e21_V_per_m2": 7.95, "asymmetry": 0.35, "Vzz_axis": "along c", "isotope": "121Sb", "quadrupole_coupling_size_MHz": 104, "highest_NQR_line_MHz": 30.6}}}, "structure": {"cell": {"a": 9.49, "c": 6.231}, "sites": [["Pr", "6g", 0.3817, 0, 0.25], ["Ti", "2b", 0, 0, 0], ["Sb", "4d", "1/3", "2/3", 0], ["Sb", "6g", 0.7488, 0, 0.25]], "relaxed_in": "r²SCAN+rVV10", "starting_structure": "a measured one from the Crystallography Open Database"}, "ground_state": {"method": "r²SCAN+rVV10", "program": "our DFT code", "energy_above_hull_meV_per_atom": 25, "magnetic_order_without_4f_moments": "none"}, "notes_on_the_results": {"notes": ["In 10²¹ V/m², Vzz comes out as +1.85 (asymmetry 0.96) at Pr. That isn't given as a value, since the 4f electrons are frozen as a round shell, which leaves out their own gradient.", "By Löwdin's projections, Sb1's p orbital along the axis of Vzz holds 0.98 electrons, and the two across it 1.31 each on average; Sb2's p orbital along the axis of Vzz holds 1.21 electrons, and the two across it 1.26 each on average. These counts move charge from anions to cations, so they compare only between sites with like neighbours, and to about 0.03 electron. In our tests such counts followed large changes of a gradient, but not always those of about 10%.", "At Ti, a coarser mesh of k-points may change the gradient by up to a quarter, or by 0.04 × 10²¹ V/m² where it is small.", "Where the asymmetry is near 1, Vzz's sign and axis say little."]}, "run_times": {"this_property": ["Our DFT code, r²SCAN+rVV10 single point with electric field gradients, 2 runs (18 atoms): 22 s (216 k-points) and 24 s (490 k-points) on 16 vCPUs (AMD EPYC).", "Our DFT code, r²SCAN+rVV10 single point (18 atoms, 216 k-points): 18 s on 16 vCPUs (AMD EPYC).", "Together these used 17 vCPU-minutes."]}}